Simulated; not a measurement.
{"material": "amorphous SiO₂/largely crystalline HfO₂ with an oxide layer of 50% V and 50% Y, at 3.6×10¹⁴ cations/cm²", "family": "thinner and thicker dipole layers between amorphous silica and largely crystalline hafnia", "design": {"dopant": "V", "codopant": "Y", "share": 50, "cations": 4}, "added_cations_1e14_per_cm2": {"V": 1.81, "Y": 1.81}, "method": "Learned potentials made this structure. NEP89 quenched the two films, and PET-MAD relaxed them, and then, with every mass set to 25 u, melted the middle of the stack at 5000 K, held it at 3200 K for 4.5 ps, cooled it to 1400 K in 9 ps and then to 100 K, and relaxed it. r²SCAN at 500 eV (PAW, Γ point, dipole correction) then relaxed it for up to 12 steps, towards 0.12 eV/Å. Atoms tagged 0 stayed where the potentials put them, and those tagged 2 moved as one body. The undoped stacks' and crystalline oxides' values were calculated beforehand in the DFT code, with the same PAW files. A threshold shift is the vacuum step of a blank, which is the same stack with a layer of HfO₂, less this stack's. The blank's layer has as many cations as this one. What HSE06 adds to the blank is taken from a blank with eight. No cell was tested for whether bonds still join the silica to the hafnia.", "check_against_measurements": "At this dose the method failed its check. With La, Al and Y, mean shifts from the blank were 0.165 V off, where predicting no shift gives 0.166, though the three came out in the measured order. From the stack with no layer, which wasn't the check's zero, they were 0.05 V off. The measured values were interpolated or scaled from other doses, and the other elements and quantities are unchecked at this one. No measured shift was compared for V. Measured with Y alone, in other stacks: −0.14 V for 0.1 nm of its oxide, and −0.22 V for 0.7 nm (Zheng et al., IEEE Transactions on Electron Devices, 2022).", "limits": "There is no silicon channel, gate metal or fixed charge, and the layer was put at the interface by hand. The potentials have no explicit long-range electrostatics. PET-MAD's energies favour large dipoles more than r²SCAN's do, so it probably exaggerates differences between layers. The slab's free faces can set its gap. The melt's height is fixed by an assumed volume for each oxide, which the added thickness mostly repeats.", "note": "This is one small glass. Its step scatters from glass to glass by 0.6 to 1.2 V, depending on the layer, so only the mean of many is a prediction. A state's shares are as the DFT code divides it among the atoms, and another division would give other shares.", "zero_of_the_shifts": "The blank only adds HfO₂ to HfO₂, which should shift nothing, yet its vacuum step lies 0.21 ± 0.05 V from that of the stack with no layer, for an unknown cause. So the zero of these shifts is unsure by about that much, and those from the blank were mostly more negative than the measured ones. This layer's mean shift is negative from the blank and positive from the stack with no layer, so the calculation doesn't show which way it moves a threshold.", "threshold_shift_of_all_cells_V": {"mean": -0.202, "standard_error": 0.075, "cells": 128, "mean_from_the_stack_with_no_layer": 0.011}, "r2SCAN": {"vacuum_step_hafnia_less_silica_eV": -1.152, "slab_gap_eV": 1.892, "highest_filled_state_shares": {"O": 0.95, "Si": 0.0, "Hf": 0.04, "V": 0.0, "Y": 0.0}, "lowest_empty_state_shares": {"O": 0.24, "Si": 0.03, "Hf": 0.01, "V": 0.72, "Y": 0.0}, "threshold_shift_V": -0.55, "largest_force_left_eV_per_angstrom": 0.053, "dopants": {"V": {"effective_coordination_number": 3.91, "oxygen_bond_angstrom": 1.734, "share_of_its_oxygens_on_Si": 0.25, "share_of_its_oxygens_on_Hf": 0.62}, "Y": {"effective_coordination_number": 5.61, "oxygen_bond_angstrom": 2.298, "share_of_its_oxygens_on_Si": 0.27, "share_of_its_oxygens_on_Hf": 0.64}}, "Si_O_Si_bridges": 42, "oxygens_on_one_Si": 11, "O_O_bonds": 0}, "structure_from_the_learned_potentials": {"cell_angstrom": [10.5, 10.5, 28.0], "elements": "O Si Si O O Si Si O O Si O O Si O O O O O Si O O O O O O O O O Si O O Si O O O Si Si O O O Si O O O Si O O Si O O Si Si Si O Si O O O O Si O O Si Si Si O Si Si O O O O O O Hf O Hf Hf O O O O Hf Hf O Hf O O O O O O Hf Hf O O Hf Hf O O Hf O O Hf Hf O O O O Hf Hf O O Hf O O Hf O O O O O Hf O O Hf O Hf O Hf O O O O Hf O O O Hf O O O O Hf O O V V O O O O O Y Y O", "tags": "011101000001011010001111010101010000000011110111101000111001010111011001112211222121221112221211221122122221111211211122121212111222221211221121111111111111", "positions_angstrom": [[0.079, 10.281, 7.774], [6.323, 4.511, 11.431], [8.547, 7.868, 13.695], [1.049, 3.754, 9.97], [1.404, 2.57, 7.57], [6.819, 4.261, 8.67], [5.028, 10.358, 7.138], [2.867, 2.865, 5.46], [10.083, 4.404, 7.794], [9.795, 4.608, 6.182], [2.537, 8.238, 8.542], [6.524, 3.595, 10.093], [1.362, 2.436, 5.949], [9.958, 10.326, 12.027], [5.259, 9.158, 13.926], [9.0, 10.304, 5.615], [8.932, 7.987, 12.091], [5.268, 10.115, 8.718], [1.043, 3.939, 8.37], [8.203, 4.44, 5.831], [8.74, 9.389, 9.762], [6.229, 6.075, 11.001], [10.224, 4.868, 11.974], [10.117, 1.119, 9.876], [4.459, 1.349, 6.835], [1.204, 1.854, 12.276], [0.972, 0.906, 5.558], [4.667, 8.079, 10.156], [0.024, 10.211, 6.137], [1.287, 6.313, 10.243], [4.045, 9.175, 6.605], [3.748, 5.0, 12.784], [6.815, 3.069, 7.614], [0.403, 8.743, 5.615], [2.076, 5.134, 7.975], [9.358, 0.05, 8.826], [3.682, 5.298, 8.197], [0.218, 3.483, 5.422], [10.279, 6.094, 5.732], [7.656, 1.917, 5.496], [4.736, 6.61, 10.752], [3.877, 9.028, 17.219], [8.431, 9.38, 14.415], [2.304, 4.666, 12.144], [0.621, 7.326, 6.356], [4.009, 5.516, 9.769], [9.164, 3.897, 14.201], [5.132, 9.609, 10.232], [6.448, 9.646, 11.276], [2.228, 7.192, 6.145], [10.321, 1.327, 11.503], [4.264, 2.882, 6.306], [7.805, 0.562, 6.36], [8.265, 0.832, 7.905], [9.075, 3.85, 12.606], [4.935, 4.067, 12.144], [7.014, 5.717, 8.308], [6.435, 10.212, 6.356], [4.238, 3.925, 7.564], [1.288, 2.022, 13.96], [4.31, 6.599, 7.444], [0.556, 8.653, 10.364], [3.308, 7.849, 7.154], [1.096, 4.937, 11.098], [1.152, 7.633, 9.258], [9.182, 2.409, 11.908], [7.058, 3.302, 6.043], [9.648, 9.036, 11.103], [4.049, 6.546, 12.244], [5.545, 3.432, 5.427], [0.199, 7.421, 7.94], [7.598, 4.403, 12.341], [9.631, 7.192, 18.881], [4.357, 7.301, 18.889], [4.142, 3.764, 21.052], [0.26, 3.767, 22.527], [5.632, 9.179, 18.469], [2.858, 0.288, 16.62], [5.557, 5.519, 20.57], [3.028, 5.514, 20.764], [2.702, 0.263, 22.575], [6.823, 0.417, 18.503], [6.805, 2.013, 22.153], [0.191, 5.348, 18.33], [8.279, 5.515, 20.765], [6.806, 9.013, 22.153], [1.185, 5.419, 16.467], [1.721, 0.172, 18.476], [5.046, 0.782, 16.394], [7.951, 7.263, 22.576], [5.511, 3.767, 22.525], [5.554, 2.017, 20.567], [5.202, 1.959, 18.354], [1.557, 9.012, 22.154], [9.776, 7.026, 14.381], [9.609, 3.578, 18.891], [1.556, 5.513, 22.155], [4.143, 7.265, 21.054], [6.872, 7.389, 18.823], [9.227, 5.573, 16.824], [1.556, 2.014, 22.153], [0.26, 0.267, 22.526], [3.042, 2.104, 17.45], [9.393, 3.764, 21.053], [9.392, 7.266, 21.053], [0.26, 7.269, 22.529], [0.306, 2.018, 20.569], [10.272, 1.756, 17.021], [9.603, 0.32, 19.006], [8.105, 7.277, 17.305], [5.502, 5.644, 18.419], [3.029, 9.013, 20.765], [1.596, 7.469, 18.08], [10.255, 5.255, 15.089], [7.952, 0.263, 22.575], [3.949, 5.757, 17.052], [9.789, 0.007, 15.616], [4.558, 3.844, 18.917], [2.701, 7.261, 22.577], [3.028, 2.016, 20.764], [6.503, 8.711, 16.543], [8.278, 9.015, 20.765], [6.492, 10.376, 15.386], [2.702, 3.763, 22.578], [9.258, 8.946, 17.036], [9.392, 0.265, 21.052], [6.846, 3.021, 17.903], [8.363, 1.762, 18.023], [8.003, 0.934, 16.142], [4.141, 0.265, 21.052], [5.51, 0.268, 22.525], [0.307, 5.519, 20.57], [8.278, 2.015, 20.763], [5.51, 7.268, 22.528], [0.304, 9.152, 18.352], [0.306, 9.018, 20.569], [10.427, 1.238, 14.306], [4.343, 0.219, 19.016], [6.807, 5.513, 22.154], [5.557, 9.017, 20.57], [1.658, 3.961, 18.432], [6.512, 5.999, 16.686], [7.952, 3.763, 22.577], [0.984, 2.088, 18.587], [1.059, 9.776, 16.298], [4.204, 10.459, 11.328], [5.46, 10.244, 12.62], [3.092, 7.388, 17.195], [7.164, 7.108, 13.978], [2.998, 7.489, 15.556], [2.516, 1.316, 14.814], [6.196, 0.959, 13.471], [1.29, 3.577, 14.54], [5.325, 6.815, 14.985], [2.77, 3.989, 16.21], [3.947, 5.006, 14.379]]}, "structure_after_r2SCAN": {"cell_angstrom": [10.5, 10.5, 28.0], "elements": "O Si Si O O Si Si O O Si O O Si O O O O O Si O O O O O O O O O Si O O Si O O O Si Si O O O Si O O O Si O O Si O O Si Si Si O Si O O O O Si O O Si Si Si O Si Si O O O O O O Hf O Hf Hf O O O O Hf Hf O Hf O O O O O O Hf Hf O O Hf Hf O O Hf O O Hf Hf O O O O Hf Hf O O Hf O O Hf O O O O O Hf O O Hf O Hf O Hf O O O O Hf O O O Hf O O O O Hf O O V V O O O O O Y Y O", "tags": "011101000001011010001111010101010000000011110111101000111001010111011001112211222121221112221211221122122221111211211122121212111222221211221121111111111111", "positions_angstrom": [[0.079, 10.281, 7.774], [6.25, 4.387, 11.446], [8.441, 7.857, 13.549], [0.991, 3.755, 9.965], [1.404, 2.57, 7.57], [6.748, 4.235, 8.685], [5.028, 10.358, 7.138], [2.867, 2.865, 5.46], [10.083, 4.404, 7.794], [9.795, 4.608, 6.182], [2.537, 8.238, 8.542], [6.47, 3.516, 10.083], [1.362, 2.436, 5.949], [9.93, 10.282, 11.977], [5.149, 9.156, 13.818], [9.0, 10.304, 5.615], [8.89, 7.928, 11.967], [5.268, 10.115, 8.718], [1.043, 3.939, 8.37], [8.203, 4.44, 5.831], [8.717, 9.371, 9.714], [6.237, 5.958, 11.04], [10.12, 4.845, 11.968], [10.119, 1.106, 9.846], [4.459, 1.349, 6.835], [1.251, 1.787, 12.137], [0.972, 0.906, 5.558], [4.762, 8.004, 10.106], [0.024, 10.211, 6.137], [1.211, 6.314, 10.231], [4.045, 9.175, 6.605], [3.672, 4.969, 12.727], [6.815, 3.069, 7.614], [0.403, 8.743, 5.615], [2.076, 5.134, 7.975], [9.358, 0.05, 8.826], [3.682, 5.298, 8.197], [0.218, 3.483, 5.422], [10.279, 6.094, 5.732], [7.656, 1.917, 5.496], [4.778, 6.554, 10.741], [3.844, 8.918, 16.914], [8.315, 9.38, 14.217], [2.207, 4.713, 12.12], [0.621, 7.326, 6.356], [4.004, 5.488, 9.767], [9.16, 3.803, 14.186], [5.103, 9.563, 10.198], [6.376, 9.711, 11.274], [2.228, 7.192, 6.145], [10.33, 1.276, 11.464], [4.264, 2.882, 6.306], [7.805, 0.562, 6.36], [8.265, 0.832, 7.905], [9.012, 3.758, 12.599], [4.81, 3.985, 12.073], [6.902, 5.701, 8.346], [6.435, 10.212, 6.356], [4.238, 3.925, 7.564], [1.336, 1.919, 13.817], [4.31, 6.599, 7.444], [0.555, 8.671, 10.33], [3.308, 7.849, 7.154], [0.996, 4.944, 11.08], [1.148, 7.636, 9.249], [9.189, 2.354, 11.862], [7.058, 3.302, 6.043], [9.624, 9.006, 11.041], [4.052, 6.51, 12.215], [5.545, 3.432, 5.427], [0.199, 7.421, 7.94], [7.482, 4.191, 12.4], [9.524, 7.13, 18.639], [4.253, 7.25, 18.658], [4.027, 3.696, 20.8], [0.145, 3.699, 22.274], [5.546, 9.104, 18.236], [2.789, 0.174, 16.441], [5.442, 5.451, 20.317], [2.913, 5.446, 20.512], [2.587, 0.194, 22.322], [6.737, 0.357, 18.258], [6.69, 1.945, 21.9], [0.097, 5.276, 18.117], [8.164, 5.446, 20.512], [6.691, 8.944, 21.9], [1.141, 5.381, 16.285], [1.635, 0.07, 18.277], [4.964, 0.742, 16.216], [7.836, 7.194, 22.324], [5.396, 3.699, 22.272], [5.44, 1.949, 20.314], [5.116, 1.889, 18.114], [1.442, 8.943, 21.901], [9.66, 7.037, 14.28], [9.484, 3.516, 18.643], [1.441, 5.445, 21.902], [4.028, 7.196, 20.801], [6.789, 7.316, 18.594], [9.169, 5.521, 16.598], [1.441, 1.945, 21.9], [0.146, 0.198, 22.273], [2.908, 2.009, 17.247], [9.278, 3.696, 20.8], [9.278, 7.197, 20.8], [0.145, 7.2, 22.276], [0.191, 1.95, 20.316], [10.208, 1.68, 16.801], [9.506, 0.261, 18.756], [8.023, 7.217, 17.07], [5.419, 5.589, 18.182], [2.914, 8.945, 20.512], [1.497, 7.403, 17.903], [10.236, 5.259, 14.905], [7.837, 0.194, 22.322], [3.888, 5.754, 16.812], [9.729, -0.026, 15.412], [4.437, 3.79, 18.627], [2.586, 7.192, 22.324], [2.913, 1.947, 20.511], [6.43, 8.65, 16.325], [8.163, 8.946, 20.512], [6.434, 10.363, 15.236], [2.587, 3.695, 22.325], [9.16, 8.892, 16.803], [9.277, 0.196, 20.799], [6.744, 2.968, 17.664], [8.282, 1.734, 17.8], [7.95, 0.926, 15.916], [4.026, 0.196, 20.799], [5.395, 0.2, 22.273], [0.192, 5.45, 20.317], [8.163, 1.947, 20.51], [5.395, 7.199, 22.275], [0.194, 9.076, 18.125], [0.192, 8.949, 20.316], [10.436, 1.19, 14.127], [4.232, 0.132, 18.746], [6.692, 5.445, 21.901], [5.442, 8.949, 20.317], [1.552, 3.887, 18.238], [6.442, 5.936, 16.462], [7.837, 3.695, 22.324], [0.919, 1.986, 18.361], [0.97, 9.695, 16.106], [4.074, 10.371, 11.224], [5.294, 10.286, 12.556], [2.962, 7.321, 16.963], [7.059, 7.094, 13.796], [2.783, 7.416, 15.336], [2.534, 1.109, 14.591], [6.032, 1.008, 13.393], [1.348, 3.452, 14.412], [5.232, 6.826, 14.828], [2.736, 3.942, 16.115], [3.891, 4.966, 14.307]]}, "run_times": ["melt and quench of 2 cells with the learned potential PET-MAD, 64 runs (156 atoms): 1,928 to 7,287 s each on 4 vCPUs (AMD EPYC, Intel Xeon).", "r²SCAN relaxation, 128 runs (156 atoms): 80 to 894 s each on 16 vCPUs (AMD EPYC, Intel Xeon).", "HSE06 single point, 4 runs (156 atoms): 507 to 569 s each on 16 vCPUs (AMD EPYC)."]}